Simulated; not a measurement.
{"formula": "Sn2P2O7", "space_group": "P2_1/c", "property": "orbital make-up of the electronic states", "method": {"name": "r²SCAN, with Löwdin's projections of the states", "program": "our DFT code", "known_error": "In our tests on 61 crystals, our DFT code and VASP agreed within 0.05 eV on a centre and 1 point on a share nine times in ten, but another choice of orbitals often changes a share by 10 to 60% of itself, and typically moves a centre by 0.1 eV, or by 0.3 for an early metal's d and 0.7 for a metal's p."}, "notes": ["Our DFT code projects the states on free atoms' orbitals, made orthogonal by Löwdin's method, and our own script averages over energy, so counts and shares are approximate.", "A shell's centre is the mean energy of the middle 80% of its filled states, over all its element's atoms, and its marks are the means around their 10% and 90% points. Its count includes its share of the bonds, so a formally empty shell has one too.", "What a shell has below the lowest energy that is counted, as in the 2s bands of N, O and F, is left out, so its count can be short.", "Energies are from the valence-band top, and states are counted down to −12 eV, or −17 for Sn 5s. A shell may have gaps between its marks, so its centre is a mean and needn't be a level. Weight in a distant band can pull a mark far out, and the centre too.", "The shares of the highest filled and the lowest empty state are means over any states that are degenerate with them. Those within 0.3 eV can differ, since a flatter band nearby can outweigh that state.", "The rest of the states lies in shells that aren't named, such as most elements' outer s, or in no orbital, as between the atoms.", "These states are calculated without spin–orbit coupling, which would split Sn 5p.", "The remaining notes are on the crystal's structure and ground state.", "The gap in r²SCAN is typically 20 to 30% too narrow, by our tests."], "caution": "The crystal's structure or ground state is in some doubt; see the notes after the results.", "structure": {"cell": {"a": 5.227, "b": 9.661, "c": 7.443, "beta": 115.21}, "sites": [["Sn", "4e", 0.3535, 0.1178, 0.6408], ["P", "4e", 0.116, 0.6079, 0.3917], ["O", "2a", 0, 0, 0], ["O", "4e", 0.0846, 0.2302, 0.171], ["O", "4e", 0.1033, 0.5367, 0.2047], ["O", "4e", 0.4147, 0.6454, 0.5359]], "relaxed_in": "r²SCAN", "starting_structure": "a calculated one from the Materials Project"}, "values": {"filled_shells": {"Sn 5s": {"electrons_per_atom": 1.7, "centre_eV": -3.47, "lower_mark_eV": -9.0, "upper_mark_eV": -0.2}, "Sn 5p": {"electrons_per_atom": 1.0, "centre_eV": -3.86, "lower_mark_eV": -7.7, "upper_mark_eV": -0.6}, "P 3p": {"electrons_per_atom": 1.0, "centre_eV": -6.34, "lower_mark_eV": -9.6, "upper_mark_eV": -3.5}, "O 2p": {"electrons_per_atom": 4.9, "centre_eV": -4.13, "lower_mark_eV": -7.8, "upper_mark_eV": -1.8}}, "shares_within_0.3_eV_of_the_valence_band_top_percent": {"Sn 5s": 48, "O 2p": 36, "Sn 5p": 12, "P 3p": 1, "the rest": 3}, "shares_within_0.3_eV_of_the_conduction_band_bottom_percent": {"Sn 5p": 74, "O 2p": 6, "Sn 5s": 1, "P 3p": 1, "the rest": 17}, "shares_of_the_highest_filled_state_percent": {"Sn 5s": 45, "O 2p": 39, "Sn 5p": 13, "the rest": 3}, "shares_of_the_lowest_empty_state_percent": {"Sn 5p": 75, "O 2p": 5, "Sn 5s": 1, "P 3p": 1, "the rest": 18}}, "ground_state": {"method": "r²SCAN", "program": "our DFT code", "energy_above_hull_meV_per_atom": 16, "magnetic_order": "none"}, "notes_on_the_results": {"notes": ["The remaining notes are on the crystal's structure and ground state.", "The crystal lies 16 meV per atom above another structure of this formula, a measured one (COD 4000542) in space group P-1."]}, "run_times": {"this_property": ["Our DFT code, r²SCAN single point with density of states (22 atoms, 60 k-points, 594-point k-mesh for the density of states): 37 s on 16 vCPUs (AMD EPYC)."]}}